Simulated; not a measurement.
{"title": "Electromigration: the electrons' wind on dissolved Zr as it jumps into a vacancy of Ru", "method": "Plane-wave PAW DFT, at 570 eV with a Fermi–Dirac smearing of 0.1 eV and no spin–orbit coupling, in a cell of 72 sites at the cold lattice. r²SCAN relaxed this named jump's ends, from shaken starts, and its path, by a nudged elastic band of five images, and searched its start and top for lower electronic states. Other routes through the crystal weren't searched here. On a spline through that band, and with no further relaxation, 9 images (half of them by symmetry) gave self-consistent Hamiltonians on 6×6×6 k-points, which the program projected on s, p and d orbitals on 2×2×2. The highest energy is that of a parabola through the top three. The wind is from our own script, and not from that program. It sets each Hamiltonian into the infinite crystal, solves for the scattered waves at the Fermi level (broadened by 0.06 eV) to all orders, fills them as a current would with one relaxation time for all, and sums their work on the atom and its yielding neighbours. Between images it interpolates the Hamiltonians by a cubic, and takes more points of that wherever the force peaks. PBEsol, RPBE and LAK take the same path, scaled to each one's own volume of the crystal, and start from the same spin state. This is a jump in the bulk, whereas atoms in a thin line mostly move along its boundaries and faces. LAK's energies aren't given.", "our tests": "From cells of 64 sites to ones of 108 or 125, r²SCAN's K changed by 1 to 11% for the own atoms of Al, Cu and Mo, by 9 µΩ·cm (over half of a value near zero) for Rh's, and by 40% for Ni in NiAl. From about 100 sites to twice as many, it changed by 7% for that jump and by 4% for one of Al in CuAl2. Twice as many images changed it by 2% or less for Mn in Cu and Nb in Al3Nb, by 3 and 12 µΩ·cm (17% and nearly all, of values near zero) for Ir in IrAl and Rh in RhSi, and by 6 to 48% for Co in Cu, Rh, Ir, W and Co2Si, whose electronic state seems to switch on the way. A band of 11 images changed it by at most 5% in five crooked jumps, and twice the broadening raised Mo's by 11%. On unrelaxed jumps in PBEsol, a rough second route through the program's own linear response gave the force at the top within about 15% in Cu and Al and 35% in Mo. The single relaxation time is untested, and matters most where electrons and holes nearly cancel.", "lab check": "This method missed its lab check. Against 14 firmly measured effective charges times resistivities, nearly all in noble or simple metals, the main method had the wrong sign in 1 (sodium, whose cold cell distorted), and erred by a factor of 1.7 on average, with a wrong sign counted as tenfold. Against 14 less certain ones it had the wrong sign in 4, and the factor was 3.3. In transition metals its sign was wrong in 3 of 4. Most measurements include the direct force, and laboratories differ severalfold. We found none for Ru, Mo, Rh, Ir, W or a compound.", "host": {"formula": "Ru", "structure": "hcp", "space group": "P6_3/mmc (194)", "a, b and c in r²SCAN, Å": [2.705, 2.705, 4.264]}, "jump": {"sites": "from the Ru site to another", "length, Å": 2.7, "in units of a, b and c": [1.0, 1.0, 0.0], "its path, in r²SCAN": "With its copies this jump leads only within layers."}, "result": {"about": "K is the current's work over the whole jump, divided by the jump's length, the charge e and the current density. It's negative where the atom is pushed along the electrons' flow, towards the anode, and K over the metal's resistivity is the wind's part of this jump's effective charge Z*. The field's direct force isn't in it. An element's measured Z* combines all the jumps that carry it through the crystal, and a solute's also has the flow of vacancies around it.", "the wind's coefficient K, in µΩ·cm, for a current along the jump": {"r²SCAN": 57, "PBEsol": 51, "RPBE": 57, "LAK": 65}, "K with the Fermi level 0.05 eV lower and higher, in r²SCAN": [57, 57], "direction": "As calculated, with the current along the jump, the wind pushes it against the electrons' flow in each method, and their range is 24% of their mean. K's real sign may be the opposite, since this method often had the wrong sign against the few, uncertain measurements in transition metals.", "the size of its mean force at 10 MA/cm², in r²SCAN, eV/µm": 0.057, "the highest energy over the start, with no current, eV": {"r²SCAN": 0.9, "PBEsol": 0.9, "RPBE": 0.83}, "rates": {"about": "The common logarithm of (kT/h) exp(−E/kT), per second, for this jump once the vacancy is there, with the highest energy as E. The prefactor is assumed, so it may be a power of ten or two off. In our tests, larger cells changed such barriers by up to 7%, or by up to about 2.5 powers of ten at 105 °C.", "105 °C": {"r²SCAN": 0.9, "PBEsol": 0.9, "RPBE": 1.8}, "400 °C": {"r²SCAN": 6.4, "PBEsol": 6.4, "RPBE": 6.9}}}, "along the path, in r²SCAN": {"the atom's progress along the jump at each image, Å": [0.22, 0.49, 0.77, 1.06, 1.36, 1.65, 1.94, 2.23, 2.49], "energy at each image, eV": [0.0, 0.14, 0.45, 0.77, 0.9, 0.77, 0.45, 0.14, 0.0], "K in each stretch between images, µΩ·cm": [108, 89, 43, 35, 35, 43, 90, 108], "its nearest atoms in r²SCAN, Å": {"at the start": ["2 Ru at 2.66", "1 Ru at 2.68", "1 Ru at 2.70", "1 Ru at 2.71", "1 Ru at 2.72", "2 Ru at 2.80", "1 Ru at 2.83", "1 Ru at 2.84", "1 Ru at 2.96"], "at the top": ["1 Ru at 2.47", "2 Ru at 2.51", "1 Ru at 2.53", "4 Ru at 2.94"]}, "the whole defect's resistivity, µΩ·cm per at.%": {"by our script, with Ziman's formula, along the jump": {"at the start": 10.6, "at the middle image": 11.9}, "at the start, as a mean over directions": {"by that formula": 10.7, "by the program's own solver, in r²SCAN": 10.5}}}, "series": ["The electrons' wind on dissolved Zr in conductors for wiring", "The electrons' wind on atoms that jump 2.70 Å into a vacancy of Ru"], "structures, in r²SCAN": {"crystal": {"primitive vectors, Å": [[2.7045, 0.0, 0.0], [-1.3523, 2.3422, 0.0], [0.0, 0.0, 4.2635]], "atoms, Å": ["Ru 0 1.5615 1.0659", "Ru 1.3523 0.7807 3.1976"], "supercell, in primitive vectors": [[2, 4, 0], [-4, -2, 0], [0, 0, 3]]}, "the jump's two sites, Å": [[0.0, 1.5615, 1.0659], [1.3523, 3.9036, 1.0659]], "the atom and its nearest at the start, from its first site": ["Zr 0.113 0.19 -0.001", "Ru -0.013 1.63 -2.229", "Ru -0.013 1.629 2.229", "Ru -1.4 2.405 0", "Ru 2.8 -0.032 0", "Ru 1.389 -0.789 -2.188", "Ru 1.388 -0.788 2.188", "Ru -1.364 -0.797 -2.167", "Ru -1.364 -0.797 2.168", "Ru -2.715 0.002 0", "Ru 1.357 -2.366 0", "Ru -1.362 -2.382 0", "Ru 2.651 1.567 -2.108", "Ru 2.651 1.567 2.108", "Ru -2.698 1.554 -2.13", "Ru -2.698 1.555 2.13", "Ru 0 -3.108 2.123", "Ru 0 -3.108 -2.123", "Ru -0.001 -0.001 -4.263", "Ru -0.001 0 4.263"], "the atom and its nearest at the top, from its first site": ["Zr 0.741 1.137 -0.001", "Ru 2.875 -0.096 0", "Ru -0.071 1.603 -2.329", "Ru -0.071 1.603 2.329", "Ru -1.453 2.4 0", "Ru 2.701 1.556 -2.153", "Ru 2.701 1.556 2.153", "Ru 1.355 -0.775 2.151", "Ru 1.356 -0.776 -2.151", "Ru 1.365 3.851 -2.12", "Ru 1.365 3.851 2.121", "Ru -1.303 -0.768 -2.122", "Ru -1.303 -0.767 2.122", "Ru 4.036 2.348 0", "Ru 1.34 -2.327 0", "Ru 0.028 4.653 0", "Ru -2.662 -0.007 0"]}, "run_times": ["r²SCAN relaxation of the perfect crystal (2 atoms): 9 s on 8 vCPUs (AMD EPYC).", "r²SCAN relaxations and nudged elastic band in the DFT code (71 atoms): 8,136 s on 16 vCPUs (Intel Xeon).", "r²SCAN single points along a jump, with their models in local orbitals, in the DFT code (71 atoms): 5,171 s on 16 vCPUs (Intel Xeon Platinum 8488C).", "PBEsol stresses of the perfect crystal, for its volume, in the DFT code (2 atoms): 14 s on 8 vCPUs (AMD EPYC).", "PBEsol single points along a jump, with their models in local orbitals, in the DFT code (71 atoms): 2,917 s on 16 vCPUs (Intel Xeon 6975P-C).", "RPBE stresses of the perfect crystal, for its volume, in the DFT code (2 atoms): 15 s on 8 vCPUs (AMD EPYC).", "RPBE single points along a jump, with their models in local orbitals, in the DFT code (71 atoms): 1,936 s on 16 vCPUs (AMD EPYC).", "LAK stresses of the perfect crystal, for its volume, in the DFT code (2 atoms): 19 s on 8 vCPUs (AMD EPYC).", "LAK single points along a jump, with their models in local orbitals, in the DFT code (71 atoms): 4,596 s on 16 vCPUs (AMD EPYC 9755).", "r²SCAN residual resistivity in the DFT code, in which at least one calculation stopped for want of memory: 578 s on 16 vCPUs (Intel Xeon 6975P-C).", "r²SCAN residual resistivity in the DFT code (71 atoms): 27 s on one H100."]}